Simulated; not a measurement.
{"material": "Al(001) on MgO(110) (rock salt structure)", "family": "metal films on oxides and halides", "design": {"metal": "Al(001)", "substrate": "MgO(110)"}, "interface": "Al(001) on MgO(110) (rock salt structure)", "metal_structure": "fcc", "model": "A clean film on a clean face, at 0 K. It is strained to a common cell with at least six of its atoms to a layer, and never to a smaller one or a multiple of that, even where the two lattices match, so it usually meets the face at many different sites. The work of adhesion is the work to part them, or twice the metal's surface energy if that is less. The contact angle follows from it by the Young–Dupré equation.", "method": "r²SCAN+rVV10 with PAW at 450 eV, in the DFT code. The learned potential PET-MAD searched for the face's reconstruction and the film's placing, and DFT relaxed the lowest that it found, with the ceramic's lower half held and the film's outer layers rigid. There is no dipole correction. Each material's crystal and surface energy, and an insulator's band edges, were calculated once beforehand, and aren't among this design's timed runs.", "check_against_measurements": {"summary": "The work of adhesion was compared with published wetting, mostly read at second hand (Harding 1970, Ogino 1973, Li 1992, Gladkikh 2015, and others). Nearly all is of liquid drops, whose works were divided by 0.78, the median ratio of the liquids' measured tensions to the calculated surface energies. On 46 pairs, changes were 0.73 J/m² off, against 0.84 for predicting none, but changes of substrate alone were no better than predicting none, and Fe, Co and Ni on silica came out about 1 J/m² too low. So the least change is supported only for a change of metal. A single contact angle, fitted to all pairs, does better, at 0.60. Pairs that reacted in the laboratory were left out, though some are allowed here, such as Ti on MgO. The angle was not scored, and the height and the barrier are unchecked. Three pairs that were found later, on Y₂O₃ and BaTiO₃, were missed by 0.4 to 0.6 J/m², and leave those figures nearly as they are. Only 16 of the listed crystals were compared, so the rest are unchecked, as are films of Sb, Bi and compounds.", "properties": {"work of adhesion": {"bar": "missed, with an error in a change of 0.73 J/m² where at most 0.45 was allowed, and 73% of signs right where 80% were needed", "least_change_taken_as_resolved": "0.8 J/m²"}}, "failed": {"a work of adhesion's change between two substrates": "an error in a change of 0.68 J/m², against a bar of 0.45 and 0.60 for predicting no change"}}, "caution": "Some of these results are doubtful; see the notes after them.", "work_of_adhesion_J_per_m2": 1.77, "work_to_part_J_per_m2": 1.77, "work_to_part_before_sides_relax_J_per_m2": 2.36, "work_to_part_by_PET_MAD_J_per_m2": 1.46, "given_back_as_sides_relax_J_per_m2": {"film": 0.44, "ceramic": 0.15}, "contact_angle_degrees": 61, "metal_surface_energy_J_per_m2": 1.2, "ceramic_surface_energy_mean_of_both_faces_J_per_m2": 2.67, "first_layer_above_highest_ceramic_atom_angstrom": 2.11, "first_layer_to_nearest_ceramic_atom": {"Al–O": {"least_angstrom": 1.83, "mean_angstrom": 2.61, "film_atoms": 9, "film_atoms_near_the_least": 5, "near_means_within_angstrom": 0.35}, "Al–Mg": {"least_angstrom": 2.73, "mean_angstrom": 2.85, "film_atoms": 9, "film_atoms_near_the_least": 9, "near_means_within_angstrom": 0.35}}, "in_the_top_angstrom_of_a_cell_of_the_bare_face": "1 O and 1 Mg", "area_angstrom2": 74.7, "film_principal_strains": [0.0516, -0.0085], "angle_as_laid_between_film_shortest_in_plane_bond_and_face_shortest_repeat_degrees": 19.5, "k_mesh": [3, 3, 1], "electron_barrier_with_HSE06_edges_eV": 2.19, "ceramic_HSE06_gap_on_its_mesh_eV": 6.61, "barrier_range_over_the_middle_atoms_eV": 0.33, "barrier_definition": "The bulk's HSE06 conduction edge, lined up on the electrostatic potential at the slab's middle atoms, less the slab's r²SCAN+rVV10 Fermi level. The range is the span of those atoms' line-ups. That span is between single sites of a thin, relaxed slab, and isn't the mean's error. In 173 test designs the innermost atoms alone moved the mean by at most about 0.25 eV.", "bulk_HSE06_and_r2SCAN_edges_seconds_on_16_CPUs": 3, "structure_relaxed_by_PET_MAD": {"cell_angstrom": [[2.966, 8.39, 0.0], [-8.899, 0.0, 0.0], [0.0, 0.0, 26.838]], "elements": ["O", "O", "O", "O", "O", "O", "Mg", "Mg", "Mg", "Mg", "Mg", "Mg", "O", "O", "O", "O", "O", "O", "Mg", "Mg", "Mg", "Mg", "Mg", "Mg", "O", "O", "O", "O", "O", "O", "Mg", "Mg", "Mg", "Mg", "Mg", "Mg", "O", "O", "O", "O", "O", "O", "Mg", "Mg", "Mg", "Mg", "Mg", "Mg", "O", "O", "O", "O", "O", "O", "Mg", "Mg", "Mg", "Mg", "Mg", "Mg", "O", "O", "O", "O", "O", "O", "Mg", "Mg", "Mg", "Mg", "Mg", "Mg", "Al", "Al", "Al", "Al", "Al", "Al", "Al", "Al", "Al", "Al", "Al", "Al", "Al", "Al", "Al", "Al", "Al", "Al", "Al", "Al", "Al", "Al", "Al", "Al", "Al", "Al", "Al", "Al", "Al", "Al", "Al", "Al", "Al", "Al", "Al", "Al"], "positions_angstrom": [[-5.936, 2.1, 5.5], [-5.936, 6.295, 5.5], [-2.969, 2.1, 5.5], [-2.969, 6.295, 5.5], [-0.003, 2.1, 5.5], [-0.003, 6.295, 5.5], [-2.969, 8.39, 5.569], [-5.935, 4.195, 5.569], [-0.002, 8.39, 5.569], [-2.969, 4.195, 5.569], [2.964, 8.39, 5.569], [-0.002, 4.195, 5.569], [-4.452, 0.0, 6.916], [-4.452, 4.196, 6.916], [-1.485, 0.0, 6.916], [-1.485, 4.196, 6.916], [-7.418, 0.0, 6.916], [1.481, 4.196, 6.916], [-4.451, 2.097, 6.87], [-4.451, 6.293, 6.87], [-1.484, 2.097, 6.87], [-1.484, 6.293, 6.87], [-7.417, 2.097, 6.87], [1.482, 6.293, 6.87], [-5.933, 2.098, 8.44], [-5.933, 6.293, 8.44], [-2.966, 2.098, 8.44], [-2.966, 6.293, 8.44], [-0.0, 2.098, 8.44], [0.0, 6.293, 8.44], [-5.933, 0.0, 8.44], [-5.933, 4.195, 8.44], [-2.966, 0.0, 8.44], [-2.966, 4.195, 8.44], [0.0, 0.0, 8.44], [0.0, 4.195, 8.44], [-4.446, -0.002, 9.924], [-4.448, 4.197, 9.87], [-1.481, 0.003, 9.929], [-1.48, 4.198, 9.93], [-7.416, -0.002, 9.929], [1.479, 4.195, 9.916], [-4.45, 2.096, 9.878], [-4.449, 6.292, 9.882], [-1.484, 2.091, 9.88], [-1.482, 6.301, 9.884], [-7.411, 2.093, 9.88], [1.486, 6.299, 9.882], [-5.943, 2.081, 11.41], [-5.941, 6.307, 11.417], [-2.958, 2.088, 11.412], [-2.95, 6.305, 11.446], [-0.004, 2.095, 11.45], [0.01, 6.306, 11.432], [-2.962, 8.382, 11.442], [-5.928, 4.196, 11.393], [-0.002, 8.401, 11.436], [-2.974, 4.204, 11.405], [2.981, 8.377, 11.437], [-0.0, 4.2, 11.414], [-4.45, 0.006, 12.85], [-4.45, 4.198, 12.692], [-1.448, 0.005, 12.879], [-1.484, 4.222, 12.87], [-7.406, -0.018, 12.883], [1.47, 4.195, 12.791], [-4.456, 2.242, 12.818], [-4.463, 6.146, 12.839], [-1.517, 2.112, 12.813], [-1.455, 6.287, 12.836], [-7.397, 2.069, 12.812], [1.504, 6.307, 12.83], [-2.94, 10.693, 15.362], [-0.142, 10.578, 15.336], [-7.176, 8.53, 14.769], [-4.408, 8.29, 14.78], [-1.644, 8.39, 14.698], [-8.778, 6.403, 15.376], [-5.688, 5.94, 15.461], [1.656, 12.492, 14.762], [-4.593, 12.524, 14.627], [-4.345, 13.169, 17.395], [-1.644, 12.22, 17.277], [1.05, 11.317, 17.473], [-5.238, 10.378, 17.168], [-2.659, 9.284, 17.481], [-0.015, 8.534, 17.198], [-6.334, 7.645, 17.398], [-3.73, 6.602, 17.304], [-1.145, 5.642, 17.455], [-3.491, 11.277, 19.344], [-0.854, 10.344, 19.344], [-7.116, 9.412, 19.344], [-4.48, 8.48, 19.344], [-1.843, 7.548, 19.344], [-8.105, 6.615, 19.344], [-5.468, 5.683, 19.344], [0.135, 13.141, 19.344], [-6.128, 12.209, 19.344], [-4.315, 13.141, 21.338], [-1.678, 12.209, 21.338], [0.959, 11.277, 21.338], [-5.304, 10.344, 21.338], [-2.667, 9.412, 21.338], [-0.03, 8.48, 21.338], [-6.292, 7.548, 21.338], [-3.656, 6.615, 21.338], [-1.019, 5.683, 21.338]]}, "structure_relaxed_by_DFT": {"cell_angstrom": [[2.966, 8.39, 0.0], [-8.899, 0.0, 0.0], [0.0, 0.0, 26.838]], "elements": ["O", "O", "O", "O", "O", "O", "Mg", "Mg", "Mg", "Mg", "Mg", "Mg", "O", "O", "O", "O", "O", "O", "Mg", "Mg", "Mg", "Mg", "Mg", "Mg", "O", "O", "O", "O", "O", "O", "Mg", "Mg", "Mg", "Mg", "Mg", "Mg", "O", "O", "O", "O", "O", "O", "Mg", "Mg", "Mg", "Mg", "Mg", "Mg", "O", "O", "O", "O", "O", "O", "Mg", "Mg", "Mg", "Mg", "Mg", "Mg", "O", "O", "O", "O", "O", "O", "Mg", "Mg", "Mg", "Mg", "Mg", "Mg", "Al", "Al", "Al", "Al", "Al", "Al", "Al", "Al", "Al", "Al", "Al", "Al", "Al", "Al", "Al", "Al", "Al", "Al", "Al", "Al", "Al", "Al", "Al", "Al", "Al", "Al", "Al", "Al", "Al", "Al", "Al", "Al", "Al", "Al", "Al", "Al"], "positions_angstrom": [[-5.936, 2.1, 5.5], [-5.936, 6.295, 5.5], [-2.969, 2.1, 5.5], [-2.969, 6.295, 5.5], [-0.003, 2.1, 5.5], [-0.003, 6.295, 5.5], [-2.969, 8.39, 5.569], [-5.935, 4.195, 5.569], [-0.002, 8.39, 5.569], [-2.969, 4.195, 5.569], [2.964, 8.39, 5.569], [-0.002, 4.195, 5.569], [-4.452, 0.0, 6.916], [-4.452, 4.196, 6.916], [-1.485, 0.0, 6.916], [-1.485, 4.196, 6.916], [-7.418, 0.0, 6.916], [1.481, 4.196, 6.916], [-4.451, 2.097, 6.87], [-4.451, 6.293, 6.87], [-1.484, 2.097, 6.87], [-1.484, 6.293, 6.87], [-7.417, 2.097, 6.87], [1.482, 6.293, 6.87], [-5.933, 2.098, 8.44], [-5.933, 6.293, 8.44], [-2.966, 2.098, 8.44], [-2.966, 6.293, 8.44], [0.0, 2.098, 8.44], [0.0, 6.293, 8.44], [-5.933, 0.0, 8.44], [-5.933, 4.195, 8.44], [-2.966, 0.0, 8.44], [-2.966, 4.195, 8.44], [0.0, 0.0, 8.44], [0.0, 4.195, 8.44], [-4.448, 0.001, 9.913], [-4.45, 4.198, 9.858], [-1.481, 0.004, 9.92], [-1.48, 4.199, 9.916], [-7.418, -0.001, 9.922], [1.476, 4.196, 9.902], [-4.451, 2.098, 9.887], [-4.451, 6.292, 9.892], [-1.486, 2.091, 9.886], [-1.483, 6.305, 9.887], [-7.414, 2.094, 9.885], [1.485, 6.301, 9.888], [-5.947, 2.08, 11.392], [-5.943, 6.31, 11.402], [-2.956, 2.092, 11.396], [-2.952, 6.31, 11.424], [-0.003, 2.094, 11.43], [0.01, 6.311, 11.415], [-2.967, 8.385, 11.437], [-5.932, 4.196, 11.39], [-0.002, 8.41, 11.434], [-2.978, 4.206, 11.398], [2.98, 8.38, 11.435], [-0.007, 4.201, 11.402], [-4.457, 0.019, 12.837], [-4.453, 4.2, 12.667], [-1.454, 0.022, 12.869], [-1.495, 4.22, 12.85], [-7.417, -0.014, 12.894], [1.452, 4.192, 12.776], [-4.457, 2.246, 12.821], [-4.461, 6.148, 12.846], [-1.512, 2.128, 12.809], [-1.456, 6.298, 12.814], [-7.392, 2.058, 12.805], [1.51, 6.302, 12.826], [-2.958, 10.709, 15.364], [-0.165, 10.581, 15.355], [-7.286, 8.494, 14.736], [-4.434, 8.288, 14.794], [-1.617, 8.384, 14.68], [-8.788, 6.362, 15.373], [-5.686, 5.887, 15.44], [1.576, 12.542, 14.739], [-4.641, 12.497, 14.599], [-4.335, 13.128, 17.351], [-1.63, 12.234, 17.27], [1.078, 11.304, 17.432], [-5.217, 10.35, 17.059], [-2.66, 9.269, 17.434], [-0.021, 8.501, 17.22], [-6.301, 7.629, 17.327], [-3.721, 6.607, 17.238], [-1.136, 5.624, 17.434], [-3.491, 11.261, 19.254], [-0.854, 10.328, 19.254], [-7.116, 9.396, 19.254], [-4.479, 8.464, 19.254], [-1.843, 7.532, 19.254], [-8.105, 6.599, 19.254], [-5.468, 5.667, 19.254], [0.135, 13.125, 19.254], [-6.128, 12.193, 19.254], [-4.315, 13.125, 21.248], [-1.678, 12.193, 21.248], [0.959, 11.261, 21.248], [-5.304, 10.328, 21.248], [-2.667, 9.396, 21.248], [-0.03, 8.464, 21.248], [-6.292, 7.532, 21.248], [-3.655, 6.599, 21.248], [-1.019, 5.667, 21.248]]}, "notes_on_the_results": {"warnings": ["The first layer's atoms have moved sideways against one another by 0.9 Å in rms, so that layer has turned or rearranged under the rest of the film, and the results are for that structure. In PET-MAD this placing takes 1.46 J/m² to part, against a median of 1.45 for all 16."]}, "run_times": ["search of a film's placings with PET-MAD (108 atoms): 125 s on 16 vCPUs (AMD EPYC).", "r²SCAN+rVV10 relaxation of a slab, 5 runs (36 to 108 atoms): 15 to 388 s each on 16 vCPUs (AMD EPYC, Intel Xeon).", "r²SCAN+rVV10 levels of a slab (108 atoms): 37 s on 16 vCPUs (AMD EPYC)."]}